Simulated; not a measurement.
{"formula": "ZrTi2N4", "space_group": "Cmcm", "property": "plasma frequency and Fermi velocity", "method": {"name": "r²SCAN", "program": "The DFT code and BoltzTraP2 26.3.1", "known_error": "In our tests on 28 metals, its plasma frequencies missed the measured ones by 13% in the median and were mostly too high, most of all in the magnets Fe and FeSn, at 1.7 and 2.6 times the measured."}, "notes": ["BoltzTraP2 interpolated the bands from 258 irreducible k-points. The sums over the Fermi surface are at 300 K, without spin–orbit coupling. The plasma frequency is Drude's, unscreened. All electrons are taken to have one mean free path λ, which isn't calculated. Correlations that make electrons heavier are left out."], "caution": "Some of these results are doubtful; see the notes after them.", "structure": {"cell": {"a": 2.979, "b": 9.775, "c": 9.973}, "sites": [["Zr", "4c", 0, 0.1143, 0.25], ["Ti", "8f", 0, 0.3679, 0.0696], ["N", "4a", 0, 0, 0], ["N", "4c", 0, 0.4573, 0.25], ["N", "8f", 0, 0.2681, 0.6177]], "relaxed_in": "r²SCAN", "starting_structure": "a calculated one from the Alexandria database"}, "values": {"plasma_frequency_eV": 1.26, "rms_fermi_velocity_1e5_m_per_s": 3.2, "resistivity_times_mean_free_path_1e-16_ohm_m2": 103, "lowest_plasma_frequency_eV": 1.01, "highest_plasma_frequency_eV": 1.5, "resistivity_times_mean_free_path_along_best_axis_1e-16_ohm_m2": 68.1, "resistivity_times_mean_free_path_along_worst_axis_1e-16_ohm_m2": 163}, "ground_state": {"method": "r²SCAN", "program": "dft", "energy_above_hull_meV_per_atom": 12, "magnetic_order": "none"}, "notes_on_the_results": {"notes": ["The plasma frequency is 1.50 eV along c, 1.21 along a and 1.01 along b, with a root mean square of 1.26.", "The resistivity times λ is 68.1 × 10⁻¹⁶ Ω m² along c, 120 along a and 163 along b, with a harmonic mean of 103.", "In this method it has few carriers, whose number rests on a slight overlap of the bands, so these figures are only rough.", "The remaining notes are on the crystal's structure and ground state.", "The ground state's bands, in r²SCAN, touch or overlap only slightly, and that functional can close a real gap."]}, "run_times": {"this_property": ["r²SCAN single point with band energies, 3 runs (14 atoms, 324 k-points): from 7 s (bands at 114 k-points) to 13 s (bands at 320 k-points) on 16 vCPUs (AMD EPYC), summing to 30 s.", "BoltzTraP2, band interpolation and Boltzmann transport, 2 runs (14 atoms, 5 bands): 4 s (114 irreducible k-points) and 4 s (258 irreducible k-points) on 4 vCPUs (AMD EPYC).", "Together these used 8.5 vCPU-minutes."]}}